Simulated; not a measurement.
{"formula": "Ba3FeIr2O9", "space_group": "P6_3/mmc", "property": "relaxed structure and formation energy", "method": {"name": "r²SCAN+U (U = 2.5 eV on Fe)", "program": "our DFT code", "known_error": "On oxides and halides with a U in our tests, it missed measured formation enthalpies by 0.03 eV per atom and volumes by 1% on average. Its competing phases and elements may have used any of our builds. Put on one zero, their energies agreed within 0.13 meV per atom in nine of ten, but about one magnetic run in fifty ended in another state."}, "notes": ["A learned potential took the relaxation's first steps, and DFT finished it. No distortion of lower symmetry was looked for, except any that an order of spins or orbitals brings, so the crystal may be unstable against one.", "The values with spin–orbit coupling rest on a further run, with no atom moved and the spins started along c. All the others leave it out. In our tests on six compounds, our DFT code and VASP differed by 0.01 eV per atom on average in the coupling's effect on the formation energy.", "The hull is built from a list of measured and predicted phases of these elements, in the same method. Most of those were relaxed by a learned potential and then loosely by DFT, which in a few left the potential's cell as it was.", "The energies of the metals with a U, and of O₂, F₂ and Cl₂, each have a shift that is fitted to measured formation enthalpies.", "The states at the Fermi level are averaged over about 0.1 eV.", "A label such as Ba1 counts that element's sites, in the structure's order.", "The formation energy is relative to bcc Ba, Fe's fitted energy, fcc Ir and O₂'s fitted energy.", "Our list of phases has no other structure of this formula, so none was compared.", "The magnetic orders were compared without spin–orbit coupling, which is strong on Ir, and can change which is lowest.", "r²SCAN+U can choose the wrong magnetic order, or give one to a crystal that really has none."], "caution": "Some of these results are doubtful; see the notes after them.", "values": {"formation_energy_eV_per_atom": -2.073, "energy_above_hull_meV_per_atom": 0, "band_gap_eV": 0.0, "states_at_fermi_level_per_eV_per_atom": 0.23, "unenhanced_sommerfeld_coefficient_mJ_per_K2_per_mol_of_atoms": 0.55, "density_g_per_cm3": 8.13, "volume_Å3_per_atom": 13.57, "magnetic_order": "ferromagnetic", "kind_of_order_is_decided_in_this_method": true, "net_moment_μB_per_formula_unit": 8.0, "formation_energy_with_spin_orbit_eV_per_atom": -2.086, "band_gap_with_spin_orbit_eV": 0.0, "states_at_fermi_level_with_spin_orbit_per_eV_per_atom": 0.32, "dimensions_of_bonding": 3, "is_polar": false, "nearest_neighbours_Å": {"Ir–O": 1.97, "Fe–O": 2.02, "Ba–O": 2.87}, "neighbours": {"Ba1": "12 O (6 at 2.87 and 6 at 2.95 Å) [BaO₁₂ anticuboctahedron]", "Ba2": "12 O (6 at 2.87, 3 at 2.90 and 3 at 2.94 Å) [BaO₁₂ cuboctahedron]", "Fe": "6 O at 2.02 Å [FeO₆ octahedron]", "Ir": "6 O (3 at 1.97 and 3 at 2.02 Å) [IrO₆ octahedron, angles 81 to 93°]", "O1": "2 Ir at 2.02 Å (83° apart) and 4 Ba (2 at 2.87 and 2 at 2.94 Å)", "O2": "1 Ir at 1.97 Å, 1 Fe at 2.02 Å (Ir–O–Fe 179°) and 4 Ba (2 at 2.87, 1 at 2.90 and 1 at 2.95 Å)"}, "shortest_distances_of_other_pairs_Å": {"Ir–Ir": 2.67, "Ba–Ir": 3.46, "Ba–Fe": 3.54, "Fe–Ir": 3.99}, "lowest_mixture_of_other_formulas": [{"formula": "Ba2FeIrO6", "space_group": "P-3m1", "share_of_atoms": 0.667, "formation_energy_eV_per_atom": -2.139, "structure_is_by_analogy": true}, {"formula": "BaIrO3", "space_group": "Pnma", "share_of_atoms": 0.333, "formation_energy_eV_per_atom": -1.915, "structure_is_from": "our own calculations"}], "energy_above_that_mixture_meV_per_atom": -9}, "structure": {"cell": {"a": 5.74, "c": 14.268}, "sites": [["Ba", "2b", 0, 0, 0.25], ["Ba", "4f", "1/3", "2/3", 0.0871], ["Fe", "2a", 0, 0, 0], ["Ir", "4f", "1/3", "2/3", 0.6563], ["O", "6h", 0.514, 0.028, 0.25], ["O", "12k", 0.1681, 0.3362, 0.58]], "relaxed_in": "r²SCAN+U (U = 2.5 eV on Fe)", "before_relaxation": {"source": "a guess, made by putting other elements into another crystal's structure, and relaxing or resizing it with learned potentials", "space_group": "P6_3/mmc", "cell": {"a": 5.747, "c": 14.248}, "sites": [["Ba", "2b", 0, 0, 0.25], ["Ba", "4f", "1/3", "2/3", 0.0876], ["Fe", "2a", 0, 0, 0], ["Ir", "4f", "1/3", "2/3", 0.6556], ["O", "6h", 0.5133, 0.0266, 0.25], ["O", "12k", 0.1673, 0.3346, 0.5801]]}}, "notes_on_the_results": {"notes": ["Through its 12 O, Ba1 shares faces with 6 Ba, 2 Fe and 6 Ir, and corners with 12 Ba. Through its 12 O, Ba2 shares faces with 7 Ba, 3 Fe and 4 Ir, and corners with 9 Ba and 3 Ir. Through its 6 O, Fe shares faces with 8 Ba, and corners with 6 Ir. Through its 6 O, Ir shares faces with 7 Ba and 1 Ir, and corners with 3 Ba and 3 Fe.", "The BaIrO₃ in the mixture lies 11 meV per atom below a measured form, which is in space group C2/m (COD 4124001).", "The relaxed crystal is itself among the listed phases, one built by analogy with a form of Ba₃CoIr₂O₉.", "The Ir ions lie on a symmetry axis and, by a rough count from the net moment, may have their d level partly filled. Uniform strains that split it led to no clearly lower state, but no run started from a Jahn–Teller distortion that alternates from ion to ion. So r²SCAN+U could have missed a gap that needs such a distortion, or an order of the orbitals or charges.", "Occupations of the d shells' natural orbitals, out of 1 for each spin, with U = 2.5 eV on Fe: Fe, majority 1.00 × 3, 0.98 × 2 and minority 0.19 × 2, 0.17 × 2, 0.16.", "The electrons with a U may settle in several states, and this is the lowest that a search found in this cell.", "The crystal comes out as a metal with its U, which suits insulators: a U favours moments, and an order of charges or orbitals that would open a gap can be missed."]}, "run_times": {"relaxation_and_ground_state": ["The learned potential PET-OMat, first guess at the structure, which DFT may not use (30 atoms): 10 s on 4 vCPUs (AMD EPYC).", "Our DFT code, r²SCAN+U single point, 9 runs (30 atoms): from 20 s (50 k-points, light settings) to 36 s (50 k-points, spin-polarised, light settings) on 4 vCPUs (AMD EPYC), summing to 4.4 min.", "Our DFT code, r²SCAN+U single point, 15 runs (spin-polarised): from 11 s (30 atoms, 50 k-points, light settings) to 7.3 min (120 atoms, 144 k-points) on 16 vCPUs (AMD EPYC), summing to 21 min.", "Our DFT code, r²SCAN+U search for the lowest filling of the orbitals, 2 runs (30 atoms, 9 k-points, spin-polarised, light settings): 22 s to 2.1 min each on 4 vCPUs (AMD EPYC).", "Our DFT code, r²SCAN+U relaxation, 4 runs (spin-polarised, 5 steps): from 29 s (30 atoms, 147 k-points) to 3.6 min (120 atoms, 24 k-points) on 16 vCPUs (AMD EPYC), summing to 6.4 min.", "Our DFT code, r²SCAN+U single point, 3 runs (30 atoms, 50 k-points, spin-polarised, light settings): 2.4 to 3.4 min each on 16 vCPUs (AMD EPYC), summing to 8.7 min.", "Our DFT code, r²SCAN+U single point with band energies, 2 runs (30 atoms, 576 k-points, spin-polarised): 53 s (bands at 5 k-points) and 84 s (bands at 71 k-points) on 16 vCPUs (AMD EPYC).", "Our DFT code, r²SCAN+U single point with density of states (30 atoms, 50 k-points, 400-point k-mesh for the density of states, spin-polarised): 36 s on 16 vCPUs (AMD EPYC).", "Our DFT code, r²SCAN+U+SOC single point with density of states (30 atoms, 50 k-points, 400-point k-mesh for the density of states): 72 s on 16 vCPUs (AMD EPYC).", "Together these used 11 vCPU-hours."]}}